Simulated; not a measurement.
{"material": "amorphous Hf₇₃Zr₂₂Ta₅ oxide", "family": "optical oxide films and glasses", "design": {"base": "Hf", "second": "Zr", "second_percent": 22, "third": "Ta", "third_percent": 5, "fourth": null, "fourth_percent": 0}, "nominal_atomic_percent": {"Hf": 24.13, "O": 66.94, "Ta": 1.65, "Zr": 7.27}, "method": "One cell of this glass, which learned potentials quenched from the melt and DFT then relaxed. One cell's values scatter about the glass's. Springs kept the hot anions from pairing. So fast a quench leaves more disorder than a real glass has, and the composition may really crystallise or unmix. VASP then calculated the cells in r²SCAN+rVV10 at one k-point, without spin. A cell counts as relaxed if no force is over 0.15 eV/Å. A learned potential proposes how the ions follow a strain or a field, and directions in which it slides are pinned. That can leave one cell's modulus a fifth too high. The moduli are Voigt's averages, an upper bound. Neighbours are counted within 1.32 times the cation's usual distance to its three nearest anions, and their means are over the cations. The mean bond length averages each kind of bond's median. The formation energy is from the elements' crystals and molecules, whose runs had their own cutoff and k-meshes, with no correction. The electrons' responses are plain r²SCAN's. The spectrum is of independent electrons on a finer mesh, with the empty bands raised by HSE06's shift. Tauc's line is fitted where α is 30,000 to 200,000 per cm, and no gap is given where it ends well below the cells' lowest transitions. The index is at 633 nm, from ε∞ in a finite field, with that spectrum's dispersion.", "check_against_measurements": {"summary": "Against measurements on dense films and bulk glasses of oxides and oxynitrides, this method's mean error, and its root-mean-square error in a change, were: density 1% low and 5% (45 cases); Young's modulus 18% low and 21% (29 cases); index 1% high and 3% (34 cases); dielectric constant κ 3% low and 37% (76 cases); Tauc gap 13% low and 23% (31 cases, and 1 with no value). Over amorphous materials of all sorts, they were 1% high and 2% for 50 bond lengths, and 1% high and 13% for 53 coordination numbers. No formation energy or thermal conductivity was compared.", "properties": {"density": {"bar": "met", "least_change_taken_as_resolved": "12%"}, "Young's modulus": {"bar": "missed, with an error in a change of 21% (23% among films), against a bar of 11% and 64% for predicting no change", "least_change_taken_as_resolved": "26%"}, "refractive index": {"bar": "missed, with an error in a change of 4.1% among films, against a bar of 3.5% and 19% for predicting no change", "least_change_taken_as_resolved": "7%"}, "dielectric constant κ": {"bar": "missed, with an error in a change of 37% (45% among films), against a bar of 15% and 90% for predicting no change", "least_change_taken_as_resolved": "57%"}, "Tauc gap": {"bar": "missed, with an error in a change of 23%, against a bar of 9% and 39% for predicting no change", "least_change_taken_as_resolved": "26%"}, "mean bond length": {"bar": "missed, with an error in a change of 2.7% among films, against a bar of 2% and 22% for predicting no change", "least_change_taken_as_resolved": "4%"}, "mean coordination number": {"bar": "missed, with an error in a change of 13% (15% among films), against a bar of 10% and 69% for predicting no change", "least_change_taken_as_resolved": "17%"}}}, "atoms_in_the_cell": {"Hf": 24, "O": 67, "Ta": 2, "Zr": 7}, "density_g_per_cm3": 8.486, "youngs_modulus_gpa": 138.223, "mean_coordination": 6.303, "mean_bond_length_angstrom": 2.096, "formation_energy_ev_per_atom": -3.674, "static_dielectric_constant": 20.996, "refractive_index": 2.112, "tauc_gap_ev": 5.216, "bulk_modulus_gpa": 141.239, "shear_modulus_gpa": 51.696, "electronic_dielectric_constant": 4.325, "hse06_gap_between_levels_at_gamma_ev": 5.127, "failures": [], "structure_from_the_learned_potential": {"cubic_cell_side_angstrom": 10.772, "positions_angstrom": {"Hf": [[0.825, 0.639, 0.012], [4.366, 7.662, 6.955], [4.18, 6.139, 3.91], [6.949, 8.275, 2.348], [0.043, 8.999, 2.137], [9.019, 0.56, 7.663], [5.794, 1.517, 1.633], [3.503, 9.132, 2.0], [1.941, 8.436, 9.913], [1.391, 6.135, 1.756], [9.334, 6.69, 0.352], [3.889, 2.603, 9.65], [5.986, 4.998, 1.384], [2.666, 0.212, 7.486], [6.887, 6.595, 8.697], [3.256, 3.206, 6.383], [0.443, 1.217, 4.426], [8.961, 2.496, 1.581], [5.447, 9.883, 9.76], [0.941, 3.784, 10.227], [8.788, 5.584, 3.418], [1.785, 8.984, 5.057], [9.846, 7.703, 7.496], [3.972, 5.877, 9.792]], "O": [[7.321, 0.431, 6.064], [4.151, 5.145, 2.149], [1.866, 7.995, 2.895], [7.318, 0.009, 8.821], [2.197, 2.084, 10.646], [0.323, 7.691, 5.8], [10.102, 10.715, 1.225], [8.075, 7.478, 4.082], [3.892, 9.173, 10.735], [9.281, 4.417, 1.869], [10.336, 5.104, 4.533], [4.346, 4.295, 4.981], [1.618, 4.174, 1.419], [2.128, 5.355, 3.654], [7.737, 0.947, 0.857], [8.838, 8.644, 1.462], [2.752, 6.896, 0.454], [0.546, 8.219, 8.554], [4.902, 4.017, 10.618], [2.972, 9.146, 6.745], [9.332, 1.78, 3.425], [2.688, 4.379, 9.44], [1.872, 10.433, 9.259], [5.836, 6.37, 10.537], [4.228, 2.371, 2.467], [4.312, 1.144, 5.934], [6.42, 2.738, 5.887], [9.992, 0.158, 9.372], [2.926, 7.142, 5.298], [9.65, 1.556, 5.889], [3.087, 7.333, 8.651], [5.117, 1.178, 10.536], [1.335, 0.115, 5.956], [5.511, 9.212, 5.881], [8.121, 3.917, 4.643], [5.049, 5.92, 8.025], [1.744, 9.93, 1.151], [8.081, 2.431, 7.973], [1.934, 2.639, 4.921], [1.241, 1.726, 2.662], [9.198, 9.538, 6.709], [6.609, 1.415, 3.634], [6.944, 9.676, 3.77], [0.312, 7.989, 0.351], [4.872, 3.034, 7.892], [3.304, 9.893, 3.989], [4.929, 7.742, 2.672], [9.996, 5.648, 7.316], [0.186, 5.566, 10.72], [6.969, 3.242, 1.504], [7.769, 7.434, 7.008], [6.67, 9.268, 0.48], [4.974, 10.508, 2.287], [5.447, 6.636, 5.513], [8.638, 7.797, 9.524], [2.486, 2.14, 7.948], [2.143, 4.749, 6.754], [7.353, 4.967, 7.308], [10.572, 3.368, 8.599], [10.404, 2.366, 0.241], [4.567, 0.253, 8.29], [6.392, 5.333, 3.501], [10.297, 6.808, 2.386], [5.706, 8.351, 8.485], [0.266, 9.985, 3.898], [8.379, 5.2, 9.701], [7.637, 6.406, 1.584]], "Ta": [[8.973, 4.246, 8.179], [7.949, 2.005, 4.86]], "Zr": [[2.561, 3.24, 2.947], [6.035, 1.454, 7.447], [6.337, 4.743, 5.509], [1.086, 5.794, 5.499], [8.533, 10.121, 10.734], [7.516, 8.843, 5.586], [5.132, 10.683, 4.464]]}}, "structure_relaxed_by_dft": {"cubic_cell_side_angstrom": 10.754, "positions_angstrom": {"Hf": [[0.844, 0.652, 0.072], [4.343, 7.653, 6.938], [4.177, 6.123, 3.898], [6.937, 8.26, 2.33], [0.039, 8.967, 2.151], [9.015, 0.561, 7.668], [5.813, 1.488, 1.615], [3.501, 9.096, 1.987], [1.928, 8.439, 9.912], [1.396, 6.121, 1.756], [9.321, 6.658, 0.369], [3.891, 2.612, 9.629], [5.966, 4.988, 1.382], [2.65, 0.21, 7.492], [6.871, 6.588, 8.69], [3.24, 3.185, 6.359], [0.444, 1.225, 4.397], [8.941, 2.499, 1.571], [5.453, 9.872, 9.733], [0.938, 3.78, 10.201], [8.775, 5.568, 3.414], [1.783, 8.984, 5.053], [9.835, 7.705, 7.476], [3.96, 5.884, 9.783]], "O": [[7.296, 0.431, 6.045], [4.104, 5.112, 2.138], [1.861, 7.968, 2.906], [7.323, 10.747, 8.808], [2.207, 2.099, 10.63], [0.328, 7.682, 5.792], [10.082, 10.678, 1.235], [8.058, 7.445, 4.077], [3.891, 9.18, 10.708], [9.269, 4.429, 1.838], [10.323, 5.079, 4.525], [4.335, 4.295, 4.983], [1.603, 4.161, 1.412], [2.128, 5.341, 3.647], [7.742, 0.946, 0.841], [8.822, 8.611, 1.473], [2.759, 6.914, 0.469], [0.536, 8.25, 8.545], [4.908, 4.025, 10.593], [2.945, 9.129, 6.75], [9.335, 1.813, 3.418], [2.691, 4.381, 9.428], [1.878, 10.437, 9.278], [5.821, 6.376, 10.525], [4.248, 2.347, 2.459], [4.28, 1.156, 5.911], [6.402, 2.729, 5.859], [9.992, 0.173, 9.368], [2.929, 7.134, 5.293], [9.632, 1.553, 5.88], [3.082, 7.348, 8.65], [5.129, 1.189, 10.496], [1.336, 0.136, 5.943], [5.477, 9.205, 5.878], [8.097, 3.928, 4.634], [5.033, 5.919, 8.017], [1.744, 9.886, 1.16], [8.045, 2.418, 7.944], [1.919, 2.647, 4.878], [1.26, 1.685, 2.611], [9.167, 9.527, 6.698], [6.626, 1.389, 3.608], [6.915, 9.642, 3.773], [0.307, 7.966, 0.364], [4.86, 3.042, 7.861], [3.3, 9.87, 3.972], [4.925, 7.702, 2.654], [9.983, 5.645, 7.33], [0.206, 5.567, 10.694], [6.955, 3.239, 1.509], [7.766, 7.41, 7.01], [6.662, 9.264, 0.484], [4.975, 10.47, 2.265], [5.455, 6.638, 5.502], [8.617, 7.794, 9.532], [2.479, 2.144, 7.939], [2.133, 4.736, 6.748], [7.328, 4.952, 7.314], [10.535, 3.325, 8.588], [10.396, 2.367, 0.252], [4.559, 0.251, 8.264], [6.335, 5.314, 3.486], [10.281, 6.782, 2.388], [5.699, 8.339, 8.462], [0.269, 9.977, 3.894], [8.365, 5.186, 9.698], [7.608, 6.388, 1.592]], "Ta": [[8.954, 4.24, 8.162], [7.94, 2.0, 4.858]], "Zr": [[2.577, 3.232, 2.914], [6.029, 1.46, 7.436], [6.319, 4.74, 5.504], [1.093, 5.782, 5.483], [8.54, 10.076, 10.706], [7.48, 8.808, 5.581], [5.12, 10.678, 4.447]]}}, "run_times": ["melt and quench on the learned potential PET-MAD-S 1.6 (with VASP's single points, to correct its pressure), 6 runs (99 to 100 atoms): 7,306 to 8,116 s each on 4 vCPUs (AMD EPYC).", "r²SCAN+rVV10 relaxation in VASP, 6 runs (99 to 100 atoms): 319 to 605 s each on 16 vCPUs (AMD EPYC, Intel Xeon).", "r²SCAN response to a field in VASP, 4 runs (99 to 100 atoms): 978 to 2,168 s each on 16 vCPUs (AMD EPYC, Intel Xeon).", "r²SCAN+rVV10 force constants in VASP, 4 runs (99 to 100 atoms): 461 to 922 s each on 16 vCPUs (AMD EPYC, Intel Xeon).", "r²SCAN+rVV10 elastic constants in VASP, 6 runs (99 to 100 atoms): 828 to 1,712 s each on 16 vCPUs (AMD EPYC, Intel Xeon).", "HSE06 levels in VASP, 4 runs (99 to 100 atoms): 268 to 457 s each on 16 vCPUs (AMD EPYC, Intel Xeon).", "r²SCAN optical spectrum in VASP, 4 runs (99 to 100 atoms): 817 to 1,186 s each on 16 vCPUs (AMD EPYC)."]}